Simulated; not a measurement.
{"formula": "CsCaTiCl6", "space_group": "C2", "property": "effective masses", "method": {"name": "r²SCAN+U+rVV10 without spin–orbit coupling or phonons, as the bare bands' conductivity masses, averaged over each edge's carriers at 300 K", "program": "The DFT code and BoltzTraP2 26.3.1"}, "notes": ["A carrier's mass is the harmonic mean over directions.", "The distance to the next band is the least at one k-point, among the states within 0.1 eV of the edge.", "A density-of-states mass is that of one band with both spins which would hold as many carriers.", "The moments are held in their order, which a real crystal may have lost at 300 K. Another order, even of nearly the same energy, can halve or double a heavy mass.", "These masses can depend strongly on the U, and with the same U two codes differed by a quarter in one of our tests. Real carriers in such a crystal may hop as small polarons, which are left out.", "Coordinates of k are in the reciprocal axes of the conventional cell.", "The remaining notes are on the crystal's structure and ground state.", "The crystal's structure is within 0.1 Å of space group P312.", "In our tests on five chlorides and bromides, the gap in r²SCAN with a U was up to 1.5 eV too narrow.", "r²SCAN+U+rVV10 can choose the wrong magnetic order, or give one to a crystal that really has none.", "A U can give moments to a compound with one d electron that really has none, as it does the metal SrVO₃, and VO₂, whose ions really pair.", "With a U, an order of the d orbitals can distort a crystal far more than it really does."], "caution": "Some of these results are doubtful; see the notes after them.", "structure": {"cell": {"a": 6.774, "b": 11.6, "c": 7.604, "beta": 90.42}, "sites": [["Cs", "2a", 0, 0, 0], ["Ca", "2b", 0, 0.6684, 0.5], ["Ti", "2b", 0, 0.3325, 0.5], ["Cl", "4c", 0.1337, 0.4854, 0.6885], ["Cl", "4c", 0.163, 0.1932, 0.6902], ["Cl", "4c", 0.2068, 0.8252, 0.6894]], "relaxed_in": "r²SCAN+U+rVV10 (U = 1.4 eV on Ti)", "starting_structure": "a calculated one from the Alexandria database"}, "values": {"electron_mass_mₑ": 27, "electron_masses_by_direction_mₑ": {"at 6° from the normal to the bc plane": 16, "along b": 41, "at 6° from c": 42}, "electron_density_of_states_mass_mₑ": 7.2, "effective_density_of_conduction_states_at_300_K_per_cm3": 4.8e+20, "conduction_bottom_at": "zone-boundary point k = (0, 1, 0)", "distance_to_the_next_conduction_band_of_its_spin_eV": 0.04, "distance_to_the_conduction_bottom_of_the_other_spin_eV": 0.64, "hole_mass_mₑ": 17, "hole_masses_by_direction_mₑ": {"at 9° from a": 8.4, "along b": 30, "at 9° from the normal to the ab plane": 35}, "hole_density_of_states_mass_mₑ": 5.9, "effective_density_of_valence_states_at_300_K_per_cm3": 3.6e+20, "valence_top_at": "zone-boundary point k = (0, 1, 0)", "distance_to_the_next_valence_band_of_its_spin_eV": 1.82, "distance_to_the_valence_top_of_the_other_spin_eV": 1.9}, "ground_state": {"method": "r²SCAN+U+rVV10", "program": "dft", "energy_above_hull_meV_per_atom": 51, "magnetic_order": "ferromagnetic", "kind_of_order_is_decided_in_this_method": false}, "notes_on_the_results": {"notes": ["The remaining notes are on the crystal's structure and ground state.", "The crystal's relaxation began in space group P312 with 9 atoms in the primitive cell, and didn't keep that symmetry.", "The magnetic order is undecided, since the lowest states are too close to rank with confidence."], "on_the_method": {"known_error": "We have no test on magnets or on bands as narrow as its electrons' and holes', whose masses depend strongly on the functional and the U, and whose real carriers often hop as small polarons."}}, "run_times": {"this_property": ["r²SCAN+U+rVV10 single point with band energies, 4 runs (9 atoms, 144 k-points, spin-polarised): from 28 s (bands at 55 k-points) to 67 s (bands at 320 k-points) on 16 vCPUs (Intel Xeon), summing to 2.9 min.", "BoltzTraP2, band interpolation and Boltzmann transport (9 atoms, 3 bands, 85 irreducible k-points): 4 s on 4 vCPUs (AMD EPYC).", "Together these used 47 vCPU-minutes."]}}